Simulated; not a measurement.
{"formula": "NdGdS3", "space_group": "Cmcm", "property": "refractive index and optical absorption", "method": {"name": "r²SCAN by independent particles, moved to HSE06's gap, without excitons, local fields, phonons or spin–orbit coupling", "program": "our DFT code", "known_error": "We have no test on magnets or with 4f electrons held in the core, and in our tests on 54 other crystals with direct gaps over 1.2 eV, it missed the refractive index measured below the gap by 3% on average."}, "notes": ["In a magnet one shift for all transitions is crude, and those within an ion's own shell, which colour many such crystals, are missing. The 4f electrons of Nd are held in the core, so every transition from or to them is missing, and the real crystal can absorb light below these onsets. r²SCAN misplaces the f levels of Gd, so the transitions from or to them are unreliable.", "Spin–orbit coupling, which is left out, may lower the onsets.", "The onsets share the error of HSE06's gap. In our tests on six semiconductors with 4f electrons in the core, HSE06's gap was narrower than the measured one, mostly an edge of absorption, by 0.35 eV on average and by up to 0.6.", "Coordinates of k are in the reciprocal axes of the conventional cell.", "The remaining notes are on the crystal's structure and ground state.", "Nd is calculated as trivalent, with its 4f electrons held in the core, so their moment and levels are left out. Its PAW file is pslibrary's, regenerated with an added f projector that was set by agreement with VASP.", "r²SCAN can choose the wrong magnetic order, or give one to a crystal that really has none."], "caution": "Some of these results are doubtful; see the notes after them.", "values": {"refractive_index_at_long_wavelengths": 2.55, "electronic_permittivity": 6.52, "refractive_index_at_589_nm": 2.77, "refractive_index_at_589_nm_by_polarisation": {"along a": 2.84, "along b": 2.75, "along c": 2.71}, "birefringence_at_long_wavelengths": 0.097, "birefringence_at_589_nm": 0.129, "abbe_number": null, "onset_of_direct_absorption_at_1_per_μm_eV": 2.46, "onset_above_band_gap_eV": 1.11, "onset_of_direct_absorption_at_10_per_μm_eV": 3.14, "direct_absorption_at_589_nm_per_μm": 0.088, "efficiency_of_an_ideal_solar_cell_0.5_μm_thick_by_direct_absorption_percent": 8.0}, "structure": {"cell": {"a": 3.925, "b": 12.874, "c": 9.636}, "sites": [["Nd", "4c", 0, 0.2521, 0.25], ["Gd", "4a", 0, 0, 0], ["S", "4c", 0, 0.9064, 0.25], ["S", "8f", 0, 0.3563, 0.5675]], "relaxed_in": "r²SCAN", "starting_structure": "a guess, made by putting other elements into another crystal's structure, and relaxing or resizing it with learned potentials"}, "ground_state": {"method": "r²SCAN", "program": "our DFT code", "energy_above_hull_meV_per_atom": 13, "magnetic_order_without_the_4f_moments_of_Nd": "ferromagnetic", "kind_of_order_is_decided_in_this_method": false}, "notes_on_the_results": {"notes": ["Every transition is moved up by 0.49 eV, which makes the least direct gap 1.76 eV, as in HSE06. The band gap in HSE06 is 1.35 eV, and without phonons nothing is absorbed between the two.", "The transition across r²SCAN's least direct gap, at a point near k = (0, 0.77, 0), is forbidden or nearly so: its Kane energy 2|p|²/m is under 0.01 eV. The first transition at that point whose mean Kane energy is 1 eV or more lies 1.20 eV higher.", "Direct absorption that is under 1 per μm, but can still matter in a thick piece, begins at the least direct gap of 1.76 eV.", "Some polarisation reaches 1 per μm at 2.35 eV, and at 2.47 eV all of them do, a spread of 0.12 eV. By axis, it is first reached at 2.47 eV along a, 2.45 eV along b and 2.35 eV along c.", "Up to 9 eV, the mean ε₂, smoothed by 0.1 eV, has a peak of 9.6 at 6.3 eV.", "Light of 589 nm lies above the direct gap, so the index there is the real part of a complex one, which we haven't tested and which can change fast with the wavelength. The mean index rises by 0.2210 from 656 to 486 nm, for an Abbe number of 8.0, which doesn't count, since the crystal absorbs at or near those wavelengths.", "Sunlight (AM1.5G) offers 34.5 mA/cm² above the band gap of 1.35 eV, of which a film 500 nm thick on a mirror, with no reflection at its front, absorbs 8.5 by direct transitions. With only the radiative loss of a perfect absorber with that gap, a film's efficiency would be 8.0%. With so indirect a gap a real film also absorbs with a phonon's help, as silicon does, and could be far more efficient.", "The remaining notes are on the crystal's structure and ground state.", "Another structure of this formula, one built by analogy with a form of NdTmS₃, in space group P2_1/m, lies 9 meV per atom below the crystal.", "The magnetic order is undecided, since the lowest states are too close to rank with confidence.", "The gap depends on the order: in r²SCAN and on the same k-points, another state, with opposed spins and no net moment, has a gap that is 0.20 eV wider.", "At its size, the gap in r²SCAN is typically 20 to 40% too narrow, by our tests, and can be under half the real one."]}, "run_times": {"this_property": ["Our DFT code, HSE06 single point with band energies, 2 runs (10 atoms, 48 k-points, bands at 1 k-point, spin-polarised): 2.5 to 2.7 min each on 16 vCPUs (Intel Xeon).", "Our DFT code, PBEsol+U single point, 2 runs (10 atoms, 12 k-points, spin-polarised): 13 to 16 s each on 4 vCPUs (Intel Xeon).", "Our DFT code, PBEsol+U search for the lowest filling of the orbitals (10 atoms, 12 k-points, spin-polarised, light settings): 9 s on 4 vCPUs (Intel Xeon).", "Our DFT code, r²SCAN single point with independent-particle optics (10 atoms, 160 k-points, 40-point k-mesh for the optics, 133 bands, k·p interpolation between the k-points, spin-polarised): 4.5 min on 4 vCPUs (Intel Xeon).", "Our DFT code, r²SCAN single point with independent-particle optics (10 atoms, 160 k-points, 1 k-point for the optics, 50 empty bands, spin-polarised): 2.1 min on 4 vCPUs (Intel Xeon).", "Together these used 1.8 vCPU-hours."]}}